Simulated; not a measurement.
{"formula": "Sr3ScHf2O9", "space_group": "P-3m1", "property": "plasma frequency and Fermi velocity", "method": {"name": "r²SCAN", "program": "The DFT code and BoltzTraP2 26.3.1", "known_error": "In our tests on 28 metals, its plasma frequencies missed the measured ones by 13% in the median and were mostly too high, most of all in the magnets Fe and FeSn, at 1.7 and 2.6 times the measured."}, "notes": ["BoltzTraP2 interpolated the bands from 306 irreducible k-points. The sums over the Fermi surface are at 300 K, without spin–orbit coupling. The plasma frequency is Drude's, unscreened. All electrons are taken to have one mean free path λ, which isn't calculated. Correlations that make electrons heavier are left out.", "These are the figures of the magnetic order that is given, and can change much with that order.", "The remaining notes are on the crystal's structure and ground state.", "r²SCAN can give a metal moments that are too large, or that the real one lacks, and can choose the wrong order."], "caution": "The crystal's structure or ground state is in some doubt; see the notes after the results.", "values": {"plasma_frequency_eV": 1.51, "rms_fermi_velocity_1e5_m_per_s": 1.99, "resistivity_times_mean_free_path_1e-16_ohm_m2": 46.0, "lowest_plasma_frequency_eV": 1.34, "highest_plasma_frequency_eV": 1.59, "resistivity_times_mean_free_path_along_best_axis_1e-16_ohm_m2": 42.3, "resistivity_times_mean_free_path_along_worst_axis_1e-16_ohm_m2": 56.0, "spin_polarisation_of_current_percent": -99}, "structure": {"cell": {"a": 5.819, "c": 7.136}, "sites": [["Sr", "1a", 0, 0, 0], ["Sr", "2d", "1/3", "2/3", 0.3409], ["Sc", "1b", 0, 0, 0.5], ["Hf", "2d", "1/3", "2/3", 0.8317], ["O", "3e", 0.5, 0, 0], ["O", "6i", 0.1674, 0.8326, 0.6671]], "relaxed_in": "r²SCAN", "starting_structure": "a calculated one from the Alexandria database"}, "ground_state": {"method": "r²SCAN", "program": "dft", "energy_above_hull_meV_per_atom": 84, "magnetic_order": "ferromagnetic", "kind_of_order_is_decided_in_this_method": false}, "notes_on_the_results": {"notes": ["The plasma frequency is 1.59 eV in the ab plane and 1.34 along c, with a root mean square of 1.51.", "The resistivity times λ is 42.3 × 10⁻¹⁶ Ω m² in the ab plane and 56.0 along c, with a harmonic mean of 46.0.", "The mean plasma frequency is 0.10 eV for the majority spin and 1.51 eV for the minority spin, which add in squares. In these sums the two spins have 0.01 and 0.30 states per eV and atom, with root-mean-square velocities of 0.81 and 2.01 × 10⁵ m/s. With one relaxation time, the current's spin polarisation is 99%, in favour of the minority spin.", "The remaining notes are on the crystal's structure and ground state.", "The magnetic order is undecided, since the lowest states are too close to rank with confidence.", "The ground state's Fermi level lies about 0.3 eV below a gap of about 4.4 eV, with 1 hole between them for every 15 atoms. The crystal's carriers and moments are those of holes in its anions' p bands. A functional without exact exchange spreads such holes too far, and so can a hybrid on the same symmetric structure. A real crystal would probably trap them, on single anions or in bonds between two, and not be a magnetic metal."]}, "run_times": {"this_property": ["r²SCAN single point with band energies, 5 runs (15 atoms, 525 k-points, spin-polarised): from 25 s (bands at 55 k-points) to 59 s (bands at 320 k-points) on 16 vCPUs (AMD EPYC), summing to 3.7 min.", "BoltzTraP2, band interpolation and Boltzmann transport, 3 runs (15 atoms, 16 bands): from 5 s (55 irreducible k-points) to 5 s (306 irreducible k-points) on 4 vCPUs (AMD EPYC), summing to 15 s.", "Together these used 60 vCPU-minutes."]}}